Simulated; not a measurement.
{"formula": "Cu2MnSn", "space_group": "Fm-3m", "property": "surface energy and work function", "of": {"face": "(1 1 0)", "termination": "Cu2MnSn, with Cu2MnSn at 2.19 Å beneath it as cut"}, "method": {"name": "r²SCAN on a slab", "program": "dft", "known_error": "In our r²SCAN tests on four faces of Fe and Ni, work functions were 0.25 to 1.0 eV too low, and Fe's mean surface energy matched measurement; other magnets' are untested."}, "notes": ["The slab was started in the crystal's magnetic order, and no other was tried at the face.", "The surface stress is rough: in our test on one face of a metal, it went from 0.8 to 1.9 N/m with the mesh and the thickness.", "The moments are sizes, for each element's outermost atoms, however deep those lie. Each is within a sphere whose radius is about 0.4 of its atom's shortest bond, so a change in that bond at the face changes the value by that alone.", "The cut breaks 14.7 Cu–Cu (3.10 Å), 14.7 Cu–Mn (2.68 Å), 14.7 Cu–Sn (2.68 Å) and 14.7 Mn–Sn (3.10 Å) bonds per nm², for the two new faces together.", "The slab is bare and stoichiometric. A learned potential (PET-OMat) chose its cut and starting positions, from which r²SCAN relaxed it, with its middle held. A reconstruction may have been missed, and no other thickness was tried.", "The values leave out spin–orbit coupling.", "The remaining notes are on the crystal's structure and ground state.", "r²SCAN can give a metal moments that are too large, or that the real one lacks, and can choose the wrong order."], "values": {"surface_energy_J_per_m2": 0.96, "work_function_eV": 4.49, "tensile_surface_stress_averaged_over_directions_N_per_m": 2.9, "outer_atoms_move_out_from_slab_middle_A": {"Cu": -0.07, "Mn": 0.02, "Sn": 0.25}, "moment_within_spheres_of_topmost_atoms_μB": {"Mn": 4.18}, "their_moment_within_spheres_in_the_crystal_μB": {"Mn": 3.98}}, "structure": {"cell": {"a": 6.2}, "sites": [["Cu", "8c", 0.25, 0.25, 0.25], ["Mn", "4a", 0, 0, 0], ["Sn", "4b", 0.5, 0.5, 0.5]], "relaxed_in": "r²SCAN", "starting_structure": "a measured one from the Crystallography Open Database", "slab": {"atoms": 20, "thickness_A": 11.0, "surface_cell": {"a": 4.38, "b": 6.2, "gamma": 90.0}}}, "ground_state": {"method": "r²SCAN", "program": "dft", "energy_above_hull_meV_per_atom": 71, "magnetic_order": "ferromagnetic"}, "run_times": {"this_property": ["The learned potential PET-OMat, first guess at the structure, which DFT may not use (4 atoms): 7 s on 4 vCPUs (AMD EPYC).", "The learned potential PET-OMat, screening and relaxations of candidate slabs, 3 runs (at most 96 atoms): from 32 s (1 face) to 2.3 min (8 faces) on 16 vCPUs, summing to 3.4 min.", "r²SCAN relaxation in a fixed cell (20 atoms, 54 k-points, spin-polarised, cell with vacuum, 5 steps): 91 s on 4 vCPUs (AMD EPYC 9R45).", "r²SCAN relaxation in a fixed cell (32 atoms, 45 k-points, spin-polarised, cell with vacuum, 4 steps): 92 s on 16 vCPUs (AMD EPYC).", "r²SCAN single point, 3 runs (spin-polarised): from 1.9 min (20 atoms, 117 k-points, cell with vacuum) to 4.3 min (8 atoms, 1,911 k-points) on 4 vCPUs, summing to 8.2 min.", "r²SCAN single point (32 atoms, 91 k-points, spin-polarised, cell with vacuum): 6 s on one H100 GPU.", "r²SCAN relaxation in a fixed cell, 2 runs (spin-polarised, cell with vacuum): 18 s (12 atoms, 81 k-points, 6 steps) and 34 s (24 atoms, 45 k-points, 4 steps) on 16 vCPUs (AMD EPYC).", "r²SCAN single point, 3 runs (spin-polarised): from 12 s (12 atoms, 169 k-points, cell with vacuum) to 54 s (24 atoms, 104 k-points, cell with vacuum) on 16 vCPUs (AMD EPYC), summing to 1.9 min.", "r²SCAN single point (4 atoms, 3,211 k-points, spin-polarised): 1.7 min on 4 vCPUs (Intel Xeon).", "Together these used 2.8 vCPU-hours and 6 s of an H100.", "These runs were for 4 cuts of its faces together."]}}